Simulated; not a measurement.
{"material": "amorphous SiO₂/largely crystalline HfO₂ with an oxide layer of 75% Tc and 25% Na", "family": "dipole layers between amorphous silica and largely crystalline hafnia", "design": {"dopant": "Na", "codopant": "Tc", "share": 75}, "added_cations_1e14_per_cm2": {"Na": 1.81, "Tc": 5.44}, "method": "Learned potentials made this structure. NEP89 quenched the two films, and PET-MAD relaxed them, and then, with every mass set to 25 u, melted the middle of the stack at 5000 K, held it at 3200 K for 4.5 ps, cooled it to 1400 K in 9 ps and then to 100 K, and relaxed it. r²SCAN at 500 eV (PAW, Γ point, dipole correction) then relaxed it for up to 12 steps, towards 0.12 eV/Å. Atoms tagged 0 stayed where the potentials put them, and those tagged 2 moved as one body. The undoped stacks' and crystalline oxides' values were calculated beforehand in the DFT code, with the same PAW files. A threshold shift is the vacuum step of a blank, which is the same stack with a layer of HfO₂, less this stack's. In trials with Tc alone, no chain of bonds joined the silica to the hafnia in 8 of 11 cells. The shift of such a cell is that of two separate faces with the oxide between them, and not of a bonded gate stack.", "check_against_measurements": "This method missed its check: for six elements, differences between mean shifts were 0.32 V off, where 0.25 was allowed and predicting no change gives 0.44. That supports a large change's direction, and not its size. The other quantities are unchecked. No measured shift was compared for Na. No measured shift was compared for Tc.", "limits": "There is no silicon channel, gate metal or fixed charge, and the layer was put at the interface by hand. The potentials have no explicit long-range electrostatics. PET-MAD's energies favour large dipoles more than r²SCAN's do, so it probably exaggerates differences between layers. The slab's free faces can set its gap. The melt's height is fixed by an assumed volume for each oxide, which the added thickness mostly repeats.", "note": "This is one small glass. Its step scatters from glass to glass by 0.6 to 1.2 V, depending on the layer, so only the mean of many is a prediction. A state's shares are as the DFT code divides it among the atoms, and another division would give other shares.", "zero_of_the_shifts": "The blank only adds HfO₂ to HfO₂, which should shift nothing, yet its vacuum step lies 0.26 ± 0.05 V from that of the stack with no layer, for an unknown cause. So the zero of these shifts is unsure by about that much, and those from the blank were mostly more negative than the measured ones.", "r2SCAN": {"vacuum_step_hafnia_less_silica_eV": 1.179, "slab_gap_eV": 1.321, "highest_filled_state_shares": {"O": 0.96, "Si": 0.0, "Hf": 0.04, "Tc": 0.0, "Na": 0.0}, "lowest_empty_state_shares": {"O": 0.48, "Si": 0.0, "Hf": 0.03, "Tc": 0.49, "Na": 0.0}, "threshold_shift_V": -3.003, "largest_force_left_eV_per_angstrom": 0.13, "dopants": {"Na": {"effective_coordination_number": 4.74, "oxygen_bond_angstrom": 2.382, "share_of_its_oxygens_on_Si": 0.55, "share_of_its_oxygens_on_Hf": 0.0}, "Tc": {"effective_coordination_number": 3.95, "oxygen_bond_angstrom": 1.711, "share_of_its_oxygens_on_Si": 0.04, "share_of_its_oxygens_on_Hf": 0.42}}, "Si_O_Si_bridges": 48, "oxygens_on_one_Si": 1, "O_O_bonds": 0}, "structure_from_the_learned_potentials": {"cell_angstrom": [10.5, 10.5, 31.0], "elements": "O Si O O O O O O Si Si O O O Si O O O Si O O Si O O O Si Si O Si Si Si Si O O O O O O Si Si O Si O Si O O O O O Si Si O O O Si O O O Si O O Si O Si O O Si Si O O O O O Hf O O O Hf O O O O O O O O O Hf O Hf O O O O O O O Hf O O O O O Hf O Hf O O O Hf O Hf Hf Hf O O O Hf O Hf Hf O O O Hf Hf O Hf O Hf O O Hf O O O Hf O Hf Hf Hf O Hf O O O O O Tc Na O O Tc O O O O O O Tc O O Tc O O O O Tc O Tc O O O O Na", "tags": "110000110001111101010001101100011000100010010101110001001001010101101000212111222211222212122122111221111212222212121111211221222122111112122111111111111111111111111111111111", "positions_angstrom": [[10.295, 3.997, 11.743], [0.776, 1.119, 9.132], [7.84, 9.416, 5.501], [8.157, 5.403, 7.29], [1.144, 0.239, 5.748], [3.814, 4.537, 5.488], [6.72, 8.752, 10.057], [6.785, 0.929, 9.538], [5.002, 1.686, 6.023], [2.759, 5.348, 6.451], [5.724, 2.92, 5.277], [4.515, 1.568, 11.963], [4.573, 10.215, 9.981], [4.406, 10.461, 11.611], [7.638, 4.948, 11.365], [6.058, 6.947, 11.942], [7.448, 3.324, 8.799], [9.272, 5.122, 11.186], [1.737, 1.59, 7.87], [2.947, 9.948, 12.122], [8.158, 5.497, 5.663], [0.932, 2.723, 5.55], [3.029, 6.828, 5.869], [9.453, 5.034, 9.545], [9.65, 8.207, 11.537], [9.995, 9.21, 8.553], [9.721, 8.503, 9.952], [1.028, 2.822, 11.705], [6.322, 9.556, 6.067], [4.019, 7.942, 6.485], [8.679, 4.283, 8.341], [5.44, 5.685, 9.777], [9.797, 6.581, 11.69], [1.177, 5.092, 6.35], [6.14, 9.698, 7.685], [0.122, 8.522, 5.505], [2.777, 3.49, 15.767], [4.744, 5.787, 8.347], [5.435, 4.437, 5.732], [9.903, 0.354, 8.603], [6.074, 5.456, 11.286], [5.652, 0.36, 5.407], [0.051, 3.935, 6.128], [5.058, 4.335, 11.944], [9.838, 3.474, 7.522], [4.968, 2.943, 9.814], [8.956, 8.503, 7.541], [1.478, 10.488, 10.074], [1.411, 10.301, 11.698], [6.178, 2.309, 8.932], [4.578, 7.365, 7.922], [5.369, 8.294, 5.653], [9.338, 4.465, 5.174], [6.641, 8.457, 11.667], [8.583, 6.984, 5.263], [2.973, 9.179, 6.394], [0.565, 2.428, 10.054], [1.333, 9.26, 6.352], [5.412, 1.902, 7.568], [2.626, 3.31, 11.205], [9.041, 8.372, 5.919], [5.612, 9.569, 12.287], [1.845, 1.586, 6.25], [8.192, 8.597, 12.164], [5.596, 4.886, 7.294], [4.255, 3.032, 11.286], [6.041, 9.993, 9.27], [3.397, 1.702, 5.84], [0.374, 9.11, 12.15], [3.217, 5.222, 8.034], [0.969, 8.95, 7.908], [6.674, 5.241, 5.033], [6.579, 7.728, 25.54], [9.479, 9.395, 22.326], [0.035, 5.989, 25.914], [1.434, 3.258, 21.098], [0.038, 9.435, 19.399], [8.598, 1.888, 17.977], [2.477, 9.486, 25.961], [5.282, 9.477, 25.91], [2.796, 4.23, 24.137], [0.076, 4.241, 23.95], [4.301, 9.423, 22.254], [7.931, 5.888, 14.342], [2.478, 5.98, 25.955], [8.052, 0.731, 24.15], [6.578, 0.729, 25.537], [7.724, 9.482, 25.967], [3.031, 4.331, 21.838], [0.083, 0.732, 23.954], [8.462, 10.031, 19.658], [0.028, 2.493, 25.904], [2.802, 0.73, 24.146], [8.455, 0.765, 15.508], [5.333, 7.722, 23.952], [8.054, 7.735, 24.156], [1.626, 1.723, 19.631], [4.802, 7.683, 15.46], [7.1, 8.307, 21.191], [5.325, 4.227, 23.944], [2.472, 2.485, 25.956], [9.155, 4.595, 19.923], [4.952, 0.802, 21.771], [9.302, 2.516, 22.248], [3.356, 9.512, 19.792], [0.084, 7.746, 23.961], [0.619, 2.944, 18.397], [8.048, 4.236, 24.144], [3.916, 5.98, 24.427], [7.719, 2.482, 25.956], [9.166, 5.985, 24.44], [1.328, 4.234, 25.534], [6.623, 9.023, 19.375], [5.331, 0.724, 23.949], [0.0, 0.781, 20.355], [5.281, 5.973, 25.906], [5.336, 7.419, 21.815], [1.309, 5.694, 21.834], [0.41, 7.545, 21.902], [9.477, 3.839, 18.039], [5.277, 2.48, 25.903], [2.188, 5.581, 18.938], [3.377, 2.447, 18.364], [1.334, 7.735, 25.544], [1.329, 0.734, 25.538], [3.889, 6.054, 22.354], [3.918, 9.481, 24.432], [7.724, 5.978, 25.965], [9.162, 2.486, 24.43], [1.761, 10.413, 18.712], [0.034, 9.493, 25.925], [3.912, 2.481, 24.426], [4.009, 2.609, 22.337], [6.962, 10.032, 17.408], [6.889, 1.046, 21.563], [8.781, 0.59, 21.539], [7.943, 4.218, 16.676], [6.574, 4.23, 25.532], [10.229, 4.23, 21.728], [9.17, 9.486, 24.444], [2.802, 7.733, 24.149], [8.035, 6.482, 20.438], [3.099, 0.839, 20.708], [9.298, 6.046, 22.249], [8.347, 3.207, 14.007], [4.75, 10.456, 15.303], [4.673, 7.922, 20.009], [4.634, 3.602, 18.654], [1.374, 4.326, 9.171], [10.468, 3.599, 15.911], [7.333, 7.251, 18.776], [1.348, 6.369, 17.709], [4.734, 4.746, 17.416], [9.856, 7.624, 20.189], [5.227, 10.438, 19.871], [1.219, 8.036, 18.092], [6.456, 5.837, 21.34], [4.076, 9.19, 17.777], [4.008, 9.107, 15.997], [1.604, 8.743, 20.784], [4.226, 4.36, 20.183], [1.337, 2.902, 15.104], [1.291, 1.241, 15.289], [9.833, 9.838, 17.369], [0.943, 1.255, 12.258], [5.858, 4.111, 14.752], [8.45, 0.371, 17.124], [6.118, 2.824, 18.786], [7.536, 4.356, 14.938], [10.231, 5.718, 17.543], [2.403, 9.052, 15.492], [2.208, 6.205, 16.258], [1.393, 3.354, 13.389], [4.171, 5.489, 15.263]]}, "structure_after_r2SCAN": {"cell_angstrom": [10.5, 10.5, 31.0], "elements": "O Si O O O O O O Si Si O O O Si O O O Si O O Si O O O Si Si O Si Si Si Si O O O O O O Si Si O Si O Si O O O O O Si Si O O O Si O O O Si O O Si O Si O O Si Si O O O O O Hf O O O Hf O O O O O O O O O Hf O Hf O O O O O O O Hf O O O O O Hf O Hf O O O Hf O Hf Hf Hf O O O Hf O Hf Hf O O O Hf Hf O Hf O Hf O O Hf O O O Hf O Hf Hf Hf O Hf O O O O O Tc Na O O Tc O O O O O O Tc O O Tc O O O O Tc O Tc O O O O Na", "tags": "110000110001111101010001101100011000100010010101110001001001010101101000212111222211222212122122111221111212222212121111211221222122111112122111111111111111111111111111111111", "positions_angstrom": [[10.354, 4.042, 11.701], [0.773, 1.134, 9.138], [7.84, 9.416, 5.501], [8.157, 5.403, 7.29], [1.144, 0.239, 5.748], [3.814, 4.537, 5.488], [6.717, 8.748, 10.053], [6.8, 0.92, 9.526], [5.002, 1.686, 6.023], [2.759, 5.348, 6.451], [5.724, 2.92, 5.277], [4.519, 1.569, 11.947], [4.573, 10.222, 9.967], [4.405, 10.466, 11.599], [7.656, 4.962, 11.37], [6.067, 6.951, 11.936], [7.448, 3.324, 8.799], [9.288, 5.138, 11.182], [1.737, 1.59, 7.87], [2.949, 9.953, 12.101], [8.158, 5.497, 5.663], [0.932, 2.723, 5.55], [3.029, 6.828, 5.869], [9.439, 5.052, 9.534], [9.654, 8.225, 11.541], [9.995, 9.21, 8.553], [9.722, 8.515, 9.951], [1.066, 2.849, 11.704], [6.322, 9.556, 6.067], [4.019, 7.942, 6.485], [8.679, 4.283, 8.341], [5.444, 5.684, 9.776], [9.808, 6.604, 11.658], [1.177, 5.092, 6.35], [6.14, 9.698, 7.685], [0.122, 8.522, 5.505], [3.248, 3.681, 15.487], [4.744, 5.787, 8.347], [5.435, 4.437, 5.732], [9.903, 0.354, 8.603], [6.087, 5.454, 11.295], [5.652, 0.36, 5.407], [0.051, 3.935, 6.128], [5.076, 4.326, 11.938], [9.838, 3.474, 7.522], [4.995, 2.942, 9.807], [8.956, 8.503, 7.541], [1.475, 10.499, 10.071], [1.414, 10.323, 11.699], [6.19, 2.3, 8.93], [4.578, 7.365, 7.922], [5.369, 8.294, 5.653], [9.338, 4.465, 5.174], [6.644, 8.461, 11.669], [8.583, 6.984, 5.263], [2.973, 9.179, 6.394], [0.571, 2.446, 10.044], [1.333, 9.26, 6.352], [5.412, 1.902, 7.568], [2.658, 3.311, 11.136], [9.041, 8.372, 5.919], [5.608, 9.575, 12.269], [1.845, 1.586, 6.25], [8.192, 8.608, 12.156], [5.596, 4.886, 7.294], [4.274, 3.034, 11.27], [6.043, 9.99, 9.272], [3.397, 1.702, 5.84], [0.376, 9.131, 12.14], [3.217, 5.222, 8.034], [0.969, 8.95, 7.908], [6.674, 5.241, 5.033], [7.359, 7.823, 25.6], [10.255, 9.471, 22.364], [0.815, 6.084, 25.973], [2.145, 3.36, 21.152], [0.726, 9.532, 19.46], [9.09, 2.023, 18.237], [3.257, 9.58, 26.02], [6.062, 9.572, 25.969], [3.575, 4.325, 24.196], [0.856, 4.336, 24.01], [5.035, 9.536, 22.288], [9.158, 6.07, 14.635], [3.257, 6.074, 26.014], [8.831, 0.826, 24.209], [7.357, 0.823, 25.596], [8.503, 9.576, 26.026], [3.735, 4.436, 21.931], [0.862, 0.827, 24.013], [9.176, 10.14, 19.705], [0.807, 2.587, 25.964], [3.581, 0.825, 24.205], [9.014, 1.037, 15.712], [6.112, 7.817, 24.011], [8.834, 7.83, 24.215], [2.302, 1.822, 19.704], [5.321, 7.997, 15.341], [7.838, 8.403, 21.292], [6.105, 4.322, 24.003], [3.251, 2.579, 26.015], [9.833, 4.695, 20.025], [5.687, 0.918, 21.814], [10.045, 2.615, 22.311], [4.063, 9.631, 19.876], [0.864, 7.841, 24.02], [1.19, 3.026, 18.478], [8.828, 4.331, 24.203], [4.695, 6.074, 24.486], [8.498, 2.576, 26.015], [9.946, 6.08, 24.499], [2.108, 4.328, 25.593], [7.336, 9.11, 19.486], [6.11, 0.819, 24.008], [0.71, 0.872, 20.439], [6.06, 6.068, 25.965], [6.057, 7.512, 21.878], [2.038, 5.797, 21.88], [1.127, 7.657, 21.956], [10.046, 3.906, 18.187], [6.056, 2.575, 25.962], [2.774, 5.754, 18.646], [3.958, 2.614, 18.346], [2.113, 7.83, 25.603], [2.108, 0.829, 25.598], [4.625, 6.144, 22.412], [4.697, 9.576, 24.492], [8.503, 6.073, 26.024], [9.941, 2.58, 24.49], [2.454, 10.506, 18.778], [0.813, 9.588, 25.984], [4.692, 2.576, 24.485], [4.766, 2.731, 22.368], [7.62, 10.076, 17.498], [7.627, 1.116, 21.61], [9.52, 0.695, 21.647], [8.477, 4.292, 16.752], [7.353, 4.324, 25.591], [10.959, 4.334, 21.811], [9.95, 9.58, 24.504], [3.582, 7.828, 24.208], [8.752, 6.585, 20.529], [3.805, 0.972, 20.747], [10.038, 6.158, 22.313], [8.818, 3.418, 14.045], [5.236, 10.788, 15.51], [5.432, 8.055, 20.057], [5.177, 3.804, 18.649], [1.384, 4.427, 9.285], [10.982, 3.614, 15.99], [8.064, 7.358, 18.859], [1.798, 6.526, 17.521], [5.321, 4.894, 17.365], [10.58, 7.717, 20.235], [5.931, 10.564, 19.891], [1.639, 8.178, 17.942], [7.155, 5.928, 21.386], [4.611, 9.208, 17.809], [4.526, 9.35, 16.046], [2.324, 8.817, 20.795], [4.729, 4.617, 20.13], [1.77, 2.994, 15.035], [1.839, 1.34, 15.223], [10.513, 10.13, 17.446], [0.959, 1.279, 12.249], [6.635, 4.949, 14.65], [9.046, 0.54, 17.303], [6.655, 3.05, 18.887], [8.28, 4.682, 15.031], [10.714, 5.79, 17.522], [2.919, 9.314, 15.546], [2.517, 6.401, 15.989], [1.503, 3.408, 13.323], [4.67, 5.775, 15.341]]}, "run_times": ["melt and quench of 2 cells with the learned potential PET-MAD, 64 runs (174 atoms): 2,402 to 5,936 s each on 4 vCPUs (AMD EPYC, Intel Xeon).", "r²SCAN relaxation, 128 runs (174 atoms): 200 to 1,229 s each on 16 vCPUs (AMD EPYC, Intel Xeon).", "HSE06 single point, 3 runs (174 atoms): 1,116 to 1,695 s each on 16 vCPUs (Intel Xeon)."]}